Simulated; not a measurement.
{"formula": "Sc5Hf3N8", "space_group": "R-3m", "property": "surface energy and work function", "of": {"face": "(1 0 -1 1)", "terminations": ["half a plane of Sc2Hf2, with 4 N at 1.29 Å beneath it as cut", "half a plane of Sc2Hf2, with 4 N at 1.29 Å beneath it as cut"]}, "method": {"name": "r²SCAN on a slab", "program": "dft", "known_error": "In our r²SCAN tests, work functions were 0.2 eV too low on average and up to 0.7 (37 faces of 16 crystals), and five elements' mean surface energies within 21% of measurement; compounds' are untested."}, "notes": ["The surface stress is rough: in our test on one face of a metal, it went from 0.8 to 1.9 N/m with the mesh and the thickness.", "The cut leaves half of one plane on each side, and a face that ends in a whole plane can have very different values.", "The slab's two sides end in the same planes, but their atoms may lie differently, so its energy and stress are their means, and any pair of numbers has one for each.", "The slab is bare and stoichiometric. A learned potential (PET-OMat) chose its cut and starting positions, from which r²SCAN relaxed it, with its middle held. A reconstruction may have been missed, and no other thickness was tried.", "The values leave out spin–orbit coupling."], "values": {"mean_surface_energy_J_per_m2": 3.32, "work_function_eV": [3.86, 3.93], "mean_tensile_surface_stress_averaged_over_directions_N_per_m": -0.4, "outer_atoms_move_out_from_slab_middle_A": [{"Hf": -0.22, "Sc": -0.23}, {"Hf": -0.23, "Sc": -0.2}]}, "structure": {"cell": {"a": 6.371, "c": 15.608}, "sites": [["Sc", "3a", 0, 0, 0], ["Sc", "3b", 0, 0, 0.5], ["Sc", "9d", 0.5, 0, 0.5], ["Hf", "9e", 0.5, 0, 0], ["N", "6c", 0, 0, 0.2516], ["N", "18h", 0.1652, 0.8348, 0.5848]], "relaxed_in": "r²SCAN", "starting_structure": "a calculated one from the Alexandria database", "slab": {"atoms": 32, "thickness_A": 10.4, "surface_cell": {"a": 6.37, "b": 6.37, "gamma": 120.0}}}, "ground_state": {"method": "r²SCAN", "program": "dft", "energy_above_hull_meV_per_atom": 0, "magnetic_order": "none"}, "notes_on_the_results": {"notes": ["The cut breaks 25.6 Sc–Hf (3.19 Å), 19.9 Sc–Sc (3.19 Å), 17.1 Hf–N (2.23 to 2.24 Å), 17.1 Sc–N (2.25 to 2.27 Å) and 11.4 Hf–Hf (3.19 Å) bonds per nm², for the two new faces together."]}, "run_times": {"this_property": ["The learned potential PET-OMat, first guess at the structure, which DFT may not use (16 atoms): 7 s on 4 vCPUs (Intel Xeon).", "The learned potential PET-OMat, screening and relaxations of candidate slabs, 3 runs (at most 112 atoms): from 30 s (1 face) to 81 s (13 faces) on 16 vCPUs, summing to 2.5 min.", "r²SCAN relaxation in a fixed cell (48 atoms, 36 k-points, cell with vacuum, 5 steps): 6 s on one H100 GPU.", "r²SCAN single point, 2 runs: 3.0 min (16 atoms, 1,215 k-points) and 4.6 min (48 atoms, 81 k-points, cell with vacuum) on 4 vCPUs (Intel Xeon 6975P-C).", "r²SCAN relaxation in a fixed cell, 2 runs (32 atoms, 36 k-points, cell with vacuum, 5 steps): 51 to 88 s each on 16 vCPUs (AMD EPYC).", "r²SCAN single point, 4 runs: from 28 s (16 atoms, 1,053 k-points) to 87 s (32 atoms, 81 k-points, cell with vacuum) on 16 vCPUs (AMD EPYC), summing to 3.6 min.", "Together these used 2.8 vCPU-hours and 6 s of an H100.", "These runs were for 3 cuts of its faces together."]}}